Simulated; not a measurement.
{"formula": "Rb3WCl2F6", "space_group": "P-3m1", "property": "effective masses", "method": {"name": "r²SCAN+U without spin–orbit coupling or phonons, as the bare bands' conductivity masses, averaged over each edge's carriers at 300 K", "program": "The DFT code and BoltzTraP2 26.3.1"}, "notes": ["A carrier's mass is the harmonic mean over directions.", "The distance to the next band is the least at one k-point, among the states within 0.1 eV of the edge.", "The masses are averaged over magnetic domains.", "Spin–orbit coupling on its heavy atoms can change the masses markedly.", "The moments are held in their order, which a real crystal may have lost at 300 K. Another order, even of nearly the same energy, can halve or double a heavy mass.", "Values are capped at 50 mₑ. A heavier mass is only rough, and the interpolation's noise can make it far too light.", "These masses can depend strongly on the U, and with the same U two codes differed by a quarter in one of our tests. Real carriers in such a crystal may hop as small polarons, which are left out.", "The remaining notes are on the crystal's structure and ground state.", "The gap in r²SCAN+U may be too narrow, but a U on Mo or W can also open a gap in a crystal that is really a metal.", "The magnetic orders were compared without spin–orbit coupling, which is strong on W, and can change which is lowest.", "r²SCAN+U can choose the wrong magnetic order, or give one to a crystal that really has none.", "A U can give moments to a compound with one d electron that really has none, as it does the metal SrVO₃, and VO₂, whose ions really pair."], "caution": "Some of these results are doubtful; see the notes after them.", "structure": {"cell": {"a": 8.333, "c": 4.442}, "sites": [["Rb", "3e", 0.5, 0, 0], ["W", "1b", 0, 0, 0.5], ["Cl", "2d", "1/3", "2/3", 0.4871], ["F", "6i", 0.1114, 0.8886, 0.73]], "relaxed_in": "r²SCAN+U (U = 3 eV on W)", "starting_structure": "a calculated one from the Alexandria database"}, "values": {"electron_mass_mₑ": "over 50", "electron_masses_by_direction_mₑ": {"in the ab plane": "over 50", "along c": "over 50"}, "electron_density_of_states_mass_mₑ": 36, "effective_density_of_conduction_states_at_300_K_per_cm3": 5.5e+21, "distance_to_the_next_conduction_band_of_its_spin_eV": 0.0, "hole_mass_mₑ": "over 50", "hole_masses_by_direction_mₑ": {"in the ab plane": "over 50", "along c": "over 50"}, "hole_density_of_states_mass_mₑ": 22, "effective_density_of_valence_states_at_300_K_per_cm3": 2.5e+21, "distance_to_the_next_valence_band_of_its_spin_eV": 1.03}, "ground_state": {"method": "r²SCAN+U", "program": "dft", "energy_above_hull_meV_per_atom": 26, "magnetic_order": "antiferromagnetic"}, "notes_on_the_results": {"notes": ["Electrons: 430 mₑ in the ab plane and 810 along c, with a harmonic mean of 510. Their density-of-states mass, with all bands and valleys, is 36.3 mₑ. At the edge's own wavevector, the next band of its spin lies 0.01 eV higher. Among the states within 0.1 eV of the edge, that vertical distance falls to zero.", "Holes: 250 mₑ in the ab plane and 390 along c, with a harmonic mean of 290. Their density-of-states mass, with all bands and valleys, is 21.6 mₑ. At the edge's own wavevector, the next band of its spin lies 1.13 eV lower. Among the states within 0.1 eV of the edge, that vertical distance falls to about 1.03 eV.", "The magnetic cell is twice as large as the crystal's primitive cell. That folds the bands, so the next band can be the same one, brought from another wavevector.", "A check of the slopes at some points suggests that the interpolation makes the electrons about 8% too heavy.", "The remaining notes are on the crystal's structure and ground state.", "The crystal's relaxation began in space group C2/m with 12 atoms in the primitive cell, and ended within 0.03 Å of the higher symmetry of space group P-3m1."], "on_the_method": {"known_error": "We have no test on magnets or on bands as narrow as its electrons' and holes', whose masses depend strongly on the functional and the U, and whose real carriers often hop as small polarons."}}, "run_times": {"this_property": ["r²SCAN+U single point with band energies, 5 runs (24 atoms, 72 k-points, spin-polarised): from 27 s (bands at 2 k-points) to 3.1 min (bands at 320 k-points) on 16 vCPUs (Intel Xeon), summing to 7.0 min.", "BoltzTraP2, band interpolation and Boltzmann transport (24 atoms, 10 bands, 37 irreducible k-points): 3 s on 4 vCPUs (AMD EPYC).", "Together these used 1.9 vCPU-hours."]}}